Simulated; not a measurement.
{"formula": "Ti5FeNi4", "space_group": "P4/mmm", "property": "altermagnetism and spin splitting", "method": {"name": "r²SCAN", "program": "dft", "known_error": "Its classing of a given order agreed with a second analysis for all 137 antiferromagnets in our tests, so it is as sure as the calculated order and structure."}, "notes": ["The remaining notes are on the crystal's structure and ground state.", "r²SCAN puts the magnetic metals Cr, Fe and Co too low in energy beside many of their compounds, so one that has been made can seem unstable, most of all where that element is among its competing phases.", "r²SCAN can give a metal moments that are too large, or that the real one lacks, and can choose the wrong order."], "caution": "The crystal's structure or ground state is in some doubt; see the notes after the results.", "structure": {"cell": {"a": 2.926, "c": 15.609}, "sites": [["Ti", "1a", 0, 0, 0], ["Ti", "2g", 0, 0, 0.2023], ["Ti", "2g", 0, 0, 0.4048], ["Fe", "1d", 0.5, 0.5, 0.5], ["Ni", "2h", 0.5, 0.5, 0.0904], ["Ni", "2h", 0.5, 0.5, 0.3123]], "relaxed_in": "r²SCAN", "starting_structure": "a calculated one from the Alexandria database"}, "values": {"is_altermagnet": false, "largest_spin_moment_within_a_sphere_μB": 1.12}, "ground_state": {"method": "r²SCAN", "program": "dft", "energy_above_hull_meV_per_atom": 49, "magnetic_order": "antiferromagnetic", "kind_of_order_is_decided_in_this_method": false}, "notes_on_the_results": {"notes": ["In the calculated order, spins are parallel out to 4.14 Å, and opposed in all of the Fe–Ti2 pairs at 5.09 Å and in none of the Fe–Fe pairs at 5.85 Å. That leaves out the Ti atoms with smaller moments. An element's sites are numbered as they come in the structure. The real crystal's pattern can be another.", "It isn't an altermagnet, since a translation takes one spin's atoms to the other's, which makes the two spins' bands the same at every k-point. None of the orders that were searched is one.", "The remaining notes are on the crystal's structure and ground state.", "The magnetic order is undecided, since the lowest states are too close to rank with confidence."]}}